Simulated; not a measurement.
{"formula": "HfFeGe", "space_group": "P4/nmm", "property": "magnetocrystalline anisotropy and orbital moments", "method": {"name": "r²SCAN with spin–orbit coupling, in the projected form, by second variation, summed by tetrahedra", "program": "dft", "known_error": "On 20 ferromagnetic metals in our tests, given their measured structures and orders, it had the measured easy direction for 16 and the anisotropy constant within a factor of two for 10, but another order can reverse its sign. r²SCAN has no unique form for spins that can tilt. On 60 random magnets with small cells, in the DFT code but with smearing, older PAW data and coarser k-meshes, the spin–orbit part in its multicollinear form, which we trust less, differed from the projected form's by a median of 21%, and had the other sign for 6. In the projected form, second variation came within 10% of self-consistent runs for 56 of the 58 of those that had both."}, "notes": ["These values belong to the calculated collinear order, which may well not be the real one, and another order would have others.", "With so heavy an element, second variation can be a third off a self-consistent result.", "The anisotropy is for 0 K, and includes the dipolar energy. We haven't tested the orbital moments against measurements.", "The remaining notes are on the crystal's structure and ground state.", "r²SCAN puts the magnetic metals Cr, Fe and Co too low in energy beside many of their compounds, so one that has been made can seem unstable, most of all where that element is among its competing phases.", "r²SCAN can give a metal moments that are too large, or that the real one lacks, and can choose the wrong order."], "caution": "The crystal's structure or ground state is in some doubt; see the notes after the results.", "values": {"anisotropy_constant_MJ_per_m3": -1.27, "anisotropy_energy_meV_per_magnetic_atom": -0.38, "easy_plane_at_right_angles_to": "c", "direction_is_clear_of_the_k_point_error": true, "field_that_turns_it_out_of_the_plane_T": 5.2, "spin_magnetisation_T": 0.62, "orbital_moments_μB": {"spins along c": {"Hf": 0.002, "Fe": 0.066, "Ge": 0.004}, "spins along [110]": {"Hf": -0.029, "Fe": 0.098, "Ge": 0.0}}}, "structure": {"origin_choice": 2, "cell": {"a": 3.715, "c": 6.929}, "sites": [["Hf", "2c", 0.25, 0.25, 0.3531], ["Fe", "2a", 0.75, 0.25, 0], ["Ge", "2c", 0.25, 0.25, 0.7544]], "relaxed_in": "r²SCAN", "starting_structure": "a calculated one from the Alexandria database"}, "ground_state": {"method": "r²SCAN", "program": "dft", "energy_above_hull_meV_per_atom": 12, "magnetic_order": "ferromagnetic"}, "notes_on_the_results": {"notes": ["Spin–orbit coupling is added to the collinear state by second variation. In r²SCAN the spin moments within atomic spheres are Hf −0.05, Fe 2.73 μB.", "The spins lie in the plane at right angles to c. Along c they cost 0.378 meV per magnetic atom more, so K = −1.27 MJ/m³, to within about 0.08 from the k-points and how they are summed.", "In meV per magnetic atom, the energy along [110] less that along c is made of −0.306 from spin–orbit coupling in second variation with smearing, +0.018 from removing the smearing and −0.090 from the dipolar fields between the atoms (without a sample's shape). Half the change in each element's spin–orbit energy is Hf −0.018, Fe −0.204, Ge −0.055. That splits what two elements cause together equally between them, and would add up to the first part if second order were exact.", "Orbital moments are means over a site's atoms, projected on orthogonalised (Löwdin) atomic orbitals, in second variation, and positive where parallel to the atom's spin.", "As a magnet it has no easy axis, and so no magnetic hardness.", "The dipolar part is summed over the spin density of the run without spin–orbit coupling. It leaves out each atom's field on itself, taking an atom to be all the points that lie nearest to it. With touching spheres as the atoms, it would be −0.089 meV per magnetic atom, in place of −0.090.", "In its projected form, r²SCAN sees the spin density only along the direction that is being tested, so a tilt of the spins away from that direction has no exchange field.", "The finest k-mesh has 3,456 points. The directions' energies are summed on it by tetrahedra, which have no smearing but converge more slowly with the k-mesh. The density, the spin and orbital moments and the elements' shares have a Gaussian smearing of 0.1 eV. The PAW data and the cutoff, of 561 eV, are the defaults of the DFT code.", "The remaining notes are on the crystal's structure and ground state.", "The crystal lies 12 meV per atom above another structure of this formula, one from our own calculations in space group Pnma."]}, "run_times": {"this_property": ["r²SCAN single point (6 atoms, 432 k-points, spin-polarised): 41 s on 4 vCPUs (Intel Xeon).", "NumPy and SciPy, dipolar sum over the spin density: 7 s on 4 vCPUs (Intel Xeon).", "r²SCAN single point with force-theorem magnetic anisotropy, continued from the converged state (6 atoms, 432 k-points, 3,456-point k-mesh for the non-self-consistent bands, spin-polarised): 5.6 min on 4 vCPUs (Intel Xeon).", "Together these used 25 vCPU-minutes."]}}